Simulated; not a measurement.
{"material": "YRu2Ge2", "space_group": "I4/mmm (139)", "method": "Plane-wave PAW DFT in our DFT code, on a perfect, fully ordered crystal, which may really be disordered, or stable only at another pressure or temperature. The main method, r²SCAN, relaxed it at 0 K within its space group, and searched its primitive cell for a lower electronic or magnetic state. Its Fermi surface is in r²SCAN, PBEsol, LAK (the meta-GGA of Lebeda, Aschebrock and Kümmel), HSE06 and r²SCAN with spin–orbit coupling, all from that structure and any moments, with no further search. Spin–orbit coupling is left out unless it's named. The interpolated bands were cut into sheets at a row of energies, for a thermal mean at 295 K, and Chambers's formula was summed over the electrons' semiclassical orbits on them, without magnetic breakdown. Except in any section on phonons, the scattering isn't calculated. Every state is assumed to have either the same mean free path λ or the same relaxation time, whose size then cancels from the weak-field Hall coefficient.", "definitions": "The Hall tensor R is that of E = (R B) × J, and is negative for electrons. Its mean is a third of its trace. The Hall density is 1/|eR|, from that mean, and counts the carriers only for a single round pocket. ρλ is the resistivity times an equal path, and its mean is that of the mean conductivity. The Hall mobility is the size of the mean R over the mean resistivity, so in an anisotropic metal it mixes directions. It's left out where the anisotropy is extreme, or puts it above the mobility for every choice of axes. The ballistic conductance is per area of the named plane. x lies along a, y in the plane of a and b, and z at right angles to both.", "tests": "Our tests, as shares of a Hall tensor's largest component (or of 0.5e-10 m³/C, if that is more), for assumed scattering: in the main method, finer meshes and sheets moved about 4,000 metals' tensors at 0 K by a median 0.3%, about one in 100 by over 10%, and the worst by 56%. Our own sum over the triangles stands in for the orbits where the usual sheets failed, where ρλ differs over tenfold between directions, or where the tensors at 0 and 295 K lie very far apart. In PBEsol, VASP with BoltzTraP2 repeated 131 cells of up to 8 atoms within a median 2.5% for equal paths and 5% for equal times, though a tenth were over about 20% off, and the worst 73%. The finer settings moved the mean transverse magnetoresistance at 100 T nm by a median 0.3% of itself and up to 20%, where it's over 0.001%. HSE06's k-mesh is twice as coarse as the others', and neither it nor the phonons' meshes were tested.", "lab_check": "Our Hall coefficients missed their lab check, which was fixed beforehand for equal paths. In 15 nonmagnetic compounds at room temperature, two of them silicides and none an aluminide, the main method's differed from the measured ones by a median 59%, with one sign wrong, and 5 of 14 elements' signs were wrong too. For equal times the compounds' differed by 57%, with no sign wrong. With the phonons' own scattering they differed by 39%, with no sign wrong, in the 14 that gave a value. Most of the measurements are of films or were read off figures, and three doubtful ones were left out. Other studies of three of our worst misses, which we looked for only afterwards, differ from those used by up to tenfold and lie nearer to ours, so these figures may overstate our errors up to twofold.", "series": ["Crystals in I4/mmm with 2 Ge, 2 Ru and 1 X in the primitive cell: Hall coefficients", "Crystals in I4/mmm with 2 Ge, 1 Y and 2 X in the primitive cell: Hall coefficients", "Crystals in I4/mmm with 2 Ru, 1 Y and 2 X in the primitive cell: Hall coefficients"], "with_the_phonons'_scattering": "Its phonons weren't calculated, so its stability is unchecked too.", "Hall_coefficient_at_295_K_for_assumed_scattering_1e-10_m3_C": {"r²SCAN": {"equal_mean_free_paths": {"field along a": 2.77, "field along c": 0.382, "mean": 1.98}, "equal_relaxation_times": {"field along a": 3.3, "field along c": 0.346, "mean": 2.31}}, "PBEsol": {"equal_mean_free_paths": {"field along a": 1.3, "field along c": 2.32, "mean": 1.64}, "equal_relaxation_times": {"field along a": 2.84, "field along c": 0.909, "mean": 2.2}}, "LAK": {"equal_mean_free_paths": {"field along a": 2.37, "field along c": 0.684, "mean": 1.81}, "equal_relaxation_times": {"field along a": 3.07, "field along c": 0.621, "mean": 2.26}}, "HSE06": {"equal_mean_free_paths": {"field along a": 2.92, "field along c": -0.718, "mean": 1.71}, "equal_relaxation_times": {"field along a": 3.26, "field along c": -1.11, "mean": 1.81}}, "r²SCAN with spin–orbit coupling": {"equal_mean_free_paths": {"field along a": 2.74, "field along c": 0.51, "mean": 2.0}, "equal_relaxation_times": {"field along a": 3.29, "field along c": 0.182, "mean": 2.25}}}, "its_mean_for_equal_paths": {"sign": "All 5 methods with a value have it positive, though they share that assumption.", "range_across_methods_1e-10_m3_C": 0.36, "as_percent_of_their_mean_size": 20.0}, "from_that_mean": {"r²SCAN": {"sign": "as of holes", "Hall_density_1e22_per_cm3": 3.16, "Hall_density_per_atom": 0.558, "Hall_mobility_for_each_nm_of_path_cm2_V_s": 1.3}, "PBEsol": {"sign": "as of holes", "Hall_density_1e22_per_cm3": 3.81, "Hall_density_per_atom": 0.672, "Hall_mobility_for_each_nm_of_path_cm2_V_s": 1.17}, "LAK": {"sign": "as of holes", "Hall_density_1e22_per_cm3": 3.45, "Hall_density_per_atom": 0.609, "Hall_mobility_for_each_nm_of_path_cm2_V_s": 1.22}, "HSE06": {"sign": "as of holes", "Hall_density_1e22_per_cm3": 3.66, "Hall_density_per_atom": 0.645, "Hall_mobility_for_each_nm_of_path_cm2_V_s": 1.08}, "r²SCAN with spin–orbit coupling": {"sign": "as of holes", "Hall_density_1e22_per_cm3": 3.13, "Hall_density_per_atom": 0.551, "Hall_mobility_for_each_nm_of_path_cm2_V_s": 1.31}}, "by_band_in_r²SCAN_for_equal_paths": {"about": "The bands near the Fermi level, upwards in energy, but for those with next to no part. Two that a screw axis sticks together on a face of the zone count as one.", "bands": [{"percent_of_the_conductivity": 0.1, "part_of_the_mean_Hall_coefficient_1e-10_m3_C": 0.021}, {"percent_of_the_conductivity": 2.7, "part_of_the_mean_Hall_coefficient_1e-10_m3_C": 0.603}, {"percent_of_the_conductivity": 4.8, "part_of_the_mean_Hall_coefficient_1e-10_m3_C": 0.693}, {"percent_of_the_conductivity": 72.8, "part_of_the_mean_Hall_coefficient_1e-10_m3_C": 2.3}, {"percent_of_the_conductivity": 19.7, "part_of_the_mean_Hall_coefficient_1e-10_m3_C": -1.65}]}, "magnetoresistance": {"about": "The rise of the resistivity in a field, in % and to no finer than 0.001, for equal paths. It depends only on the field times the path. A mean is over fields and currents along x, y and z. These values have no lab check.", "transverse_mean": {"r²SCAN": {"100 T nm": 0.38, "1000 T nm": 15.0}, "PBEsol": {"100 T nm": 0.69, "1000 T nm": 20.0}, "LAK": {"100 T nm": 0.4, "1000 T nm": 16.0}, "HSE06": {"100 T nm": 0.35, "1000 T nm": 14.0}, "r²SCAN with spin–orbit coupling": {"100 T nm": 0.36, "1000 T nm": 15.0}}, "longitudinal_mean": {"r²SCAN": {"100 T nm": 0.12, "1000 T nm": 4.8}, "PBEsol": {"100 T nm": 0.24, "1000 T nm": 7.0}, "LAK": {"100 T nm": 0.14, "1000 T nm": 5.6}, "HSE06": {"100 T nm": 0.12, "1000 T nm": 4.8}, "r²SCAN with spin–orbit coupling": {"100 T nm": 0.11, "1000 T nm": 4.7}}, "in_r²SCAN_at_100_T_nm": {"field along x": {"current along x": 0.14, "current along y": 0.31, "current along z": 0.34}, "field along y": {"current along x": 0.31, "current along y": 0.14, "current along z": 0.34}, "field along z": {"current along x": 0.5, "current along y": 0.5, "current along z": 0.099}}}, "Fermi_surface": {"r²SCAN": {"rho_lambda_1e-16_ohm_m2": {"along a": 19.2, "along c": 10.8, "mean": 15.2}, "mean_speed_1e5_m_s": 5.79, "ballistic_conductance_1e15_S_m2": {"(001)": 0.609, "(100)": 0.433, "(110)": 0.421, "(101)": 0.47, "(111)": 0.427}}, "PBEsol": {"rho_lambda_1e-16_ohm_m2": {"along a": 18.1, "along c": 9.68, "mean": 14.0}, "mean_speed_1e5_m_s": 5.3, "ballistic_conductance_1e15_S_m2": {"(001)": 0.668, "(100)": 0.461, "(110)": 0.45, "(101)": 0.508, "(111)": 0.461}}, "LAK": {"rho_lambda_1e-16_ohm_m2": {"along a": 18.5, "along c": 10.6, "mean": 14.8}, "mean_speed_1e5_m_s": 5.84, "ballistic_conductance_1e15_S_m2": {"(001)": 0.623, "(100)": 0.449, "(110)": 0.435, "(101)": 0.486, "(111)": 0.441}}, "HSE06": {"rho_lambda_1e-16_ohm_m2": {"along a": 20.1, "along c": 11.1, "mean": 15.8}, "mean_speed_1e5_m_s": 6.83, "ballistic_conductance_1e15_S_m2": {"(001)": 0.591, "(100)": 0.415, "(110)": 0.403, "(101)": 0.453, "(111)": 0.411}}, "r²SCAN with spin–orbit coupling": {"rho_lambda_1e-16_ohm_m2": {"along a": 19.1, "along c": 10.8, "mean": 15.2}, "mean_speed_1e5_m_s": 5.71, "ballistic_conductance_1e15_S_m2": {"(001)": 0.607, "(100)": 0.435, "(110)": 0.423, "(101)": 0.472, "(111)": 0.429}}}, "at_0_K": {"Hall_coefficient_1e-10_m3_C": {"r²SCAN": {"equal_mean_free_paths": {"field along a": 2.96, "field along c": 0.203, "mean": 2.04}, "equal_relaxation_times": {"field along a": 3.34, "field along c": 0.365, "mean": 2.35}}}, "largest_change_of_a_component_with_finer_meshes_and_sheets_in_r²SCAN": {"equal_mean_free_paths": {"1e-10_m3_C": 0.002, "percent_of_the_largest_component": 0.1}, "equal_relaxation_times": {"1e-10_m3_C": 0.004, "percent_of_the_largest_component": 0.1}}}, "copper_calculated_likewise": {"Hall_coefficient_at_295_K_1e-10_m3_C": {"with_the_phonons'_scattering": {"r²SCAN": -0.399, "PBEsol": -0.389, "RPBE": -0.477}, "equal_mean_free_paths": {"r²SCAN": -0.357, "PBEsol": -0.358, "LAK": -0.35, "HSE06": -0.375}, "equal_relaxation_times": {"r²SCAN": -0.452, "PBEsol": -0.453, "LAK": -0.444, "HSE06": -0.472}}, "transverse_magnetoresistance_at_100_T_nm_percent": {"r²SCAN": 0.027, "PBEsol": 0.027, "LAK": 0.027, "HSE06": 0.028}}, "structure_in_r²SCAN": {"conventional_cell": {"lengths_A": [4.2424, 4.2424, 9.8029], "angles_deg": [90.0, 90.0, 90.0]}, "primitive_vectors_A": [[-2.1212, 2.1212, 4.9014], [2.1212, -2.1212, 4.9014], [2.1212, 2.1212, -4.9014]], "fractional_sites": [["Y", 0.0, 0.0, 0.0], ["Ru", 0.75, 0.25, 0.5], ["Ru", 0.25, 0.75, 0.5], ["Ge", 0.3688, 0.3688, 0.0], ["Ge", 0.6312, 0.6312, 0.0]]}, "run_times": ["r²SCAN relaxation of the crystal, with a search for lower electronic states, in our DFT code (5 atoms): 275 s on 32 vCPUs (AMD EPYC).", "r²SCAN Fermi sheets at 295 K, with their orbits in a magnetic field, in our DFT code (5 atoms): 275 s on 16 vCPUs (Intel Xeon).", "r²SCAN Fermi sheets at 0 K, with their orbits in a magnetic field, in our DFT code, 2 runs (5 atoms): 26 to 79 s each on 16 vCPUs (AMD EPYC, Intel Xeon).", "PBEsol Fermi sheets at 295 K, with their orbits in a magnetic field, in our DFT code (5 atoms): 111 s on 16 vCPUs (Intel Xeon).", "LAK Fermi sheets at 295 K, with their orbits in a magnetic field, in our DFT code (5 atoms): 192 s on 16 vCPUs (Intel Xeon).", "HSE06 Fermi sheets at 295 K, with their orbits in a magnetic field, in our DFT code (5 atoms): 258 s on 16 vCPUs (Intel Xeon).", "r²SCAN with spin–orbit coupling Fermi sheets at 295 K, with their orbits in a magnetic field, in our DFT code (5 atoms): 80 s on 16 vCPUs (AMD EPYC)."]}